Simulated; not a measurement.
{"formula": "Mn3RuN", "space_group": "Pmmm", "property": "magnetic ground state among collinear orders", "method": {"name": "r²SCAN", "program": "dft", "known_error": "On metals of V to Ni other than oxides and halides in our tests, it told rightly whether a magnet has a net moment or is an antiferromagnet in 82 of 96, made strong magnets' net moments 14% too large on average, and gave moments to 13 of 22 that have no magnetic order. Its competing phases and elements may have used any of our builds. Put on one zero, their energies agreed within 0.13 meV per atom in nine of ten, but about one magnetic run in fifty ended in another state."}, "notes": ["The moments are spins alone, and a site's is that within a sphere whose radius is about 0.4 of its atom's shortest bond.", "A label such as Mn1 counts that element's sites, in the structure's order.", "Plain r²SCAN's moments in the antiferromagnetic metals that we tested were about right where the measured ones are large, but 1 to 2 μB too high where those are about 2 μB or less. Plain r²SCAN also gives moments, small or large, to many metals that have no magnetic order.", "r²SCAN's large moments on Mn made several metals' volumes over 5% too large in our tests."], "caution": "Some of these results are doubtful; see the notes after them.", "structure": {"cell": {"a": 2.772, "b": 3.886, "c": 5.501}, "sites": [["Mn", "1a", 0, 0, 0], ["Mn", "2t", 0.5, 0.5, 0.2682], ["Ru", "1c", 0, 0, 0.5], ["N", "1e", 0, 0.5, 0]], "relaxed_in": "r²SCAN", "starting_structure": "a calculated one from the Alexandria database"}, "values": {"magnetic_order": "antiferromagnetic", "kind_of_order_is_decided_in_this_method": true, "net_moment_μB_per_formula_unit": 0.0, "site_moments_μB": {"Mn1": [2.99, -2.99], "Mn2": [3.06, -3.06], "N": [0.04, -0.04]}, "list_of_orders": [{"order": "the ground state's order (spins opposed in all of the Mn2–Mn2 pairs at 2.55 Å, all of the Mn1–Mn1 pairs at 2.77 Å, half of the Mn1–Mn2 pairs at 2.81 Å, none of the Mn1–Mn1 pairs at 3.89 Å and all of the Mn2–Mn2 pairs at 4.05 Å)", "energy_meV_per_magnetic_atom": -320}, {"order": "spins opposed in all of the Mn2–Mn2 pairs at 2.55 Å, none of the Mn1–Mn1 pairs at 2.77 Å, all of the Mn1–Mn2 pairs at 2.81 Å, none of the Mn1–Mn1 pairs at 3.89 Å and none of the Mn2–Mn2 pairs at 4.05 Å", "energy_meV_per_magnetic_atom": -236}, {"order": "spins opposed in none of the Mn2–Mn2 pairs at 2.55 Å, none of the Mn1–Mn1 pairs at 2.77 Å, all of the Mn1–Mn2 pairs at 2.81 Å, none of the Mn1–Mn1 pairs at 3.89 Å and none of the Mn2–Mn2 pairs at 4.05 Å", "energy_meV_per_magnetic_atom": -200}, {"order": "spins opposed in all of the Mn2–Mn2 pairs at 2.55 Å, all of the Mn1–Mn1 pairs at 2.77 Å, half of the Mn1–Mn2 pairs at 2.81 Å, all of the Mn1–Mn1 pairs at 3.89 Å and all of the Mn2–Mn2 pairs at 4.05 Å", "energy_meV_per_magnetic_atom": -150}, {"order": "parallel spins", "energy_meV_per_magnetic_atom": 0}]}, "ground_state": {"method": "r²SCAN", "program": "dft", "energy_above_hull_meV_per_atom": 61}, "notes_on_the_results": {"notes": ["By their coarse meshes of k-points, the list's energies can be several meV off.", "Spins are opposed in all of the Mn2–Mn2 pairs at 2.55 Å and in all of the Mn1–Mn1 pairs at 2.77 Å. The pairs that N bridges at over 140° are Mn–N–Mn at 3.89 Å (180°), all parallel; and Mn–N–Mn at 4.05 Å (180°), all opposed.", "This is the lowest state found from 33 collinear starts. The list's distances and energies, per Mn, are from rougher runs with fewer k-points, on one structure close to the final one. With the two compared states relaxed and with the full k-points, this state lies 300 meV per Mn below parallel spins. The list leaves out further states, from −186 up.", "In its magnetic order, a distortion shifts atoms by up to 0.09 Å, which is averaged out in the structure that is given."]}}